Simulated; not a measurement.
{"formula": "Ca2Zn17", "space_group": "R-3m", "property": "Bader charges", "method": {"name": "r²SCAN, with Bader's analysis of the density", "program": "our DFT code", "known_error": "In our tests on over 100 crystals, our DFT code's and VASP's mean charges of an element differed by 0.01 e in the median, and by about 0.3 e at most, in perchlorates, where our DFT code's match a calculation with all the electrons."}, "notes": ["Sites are numbered by element in the order of the structure's list, and are given only where an element's atoms differ by 0.05 e or more.", "A Bader charge is not an oxidation state: in a salt it's usually smaller, and in an alloy it also counts how the atoms share the space.", "Our own script averages the atoms' charges, and gives any maximum of the density on a bond between two like atoms of a non-metal or metalloid to those atoms.", "Electrons between the atoms, as in an electride, count as an atom's unless the density has a maximum there."], "values": {"mean_charges_e": {"Ca": 1.35, "Zn": -0.16}, "charges_of_unlike_sites_e": {"Zn1": -0.09, "Zn2": -0.14, "Zn3": -0.15, "Zn4": -0.2}, "mean_basin_volumes_Å3": {"Ca": 13.9, "Zn": 16.0}}, "structure": {"cell": {"a": 8.934, "c": 13.03}, "sites": [["Ca", "6c", 0, 0, 0.3384], ["Zn", "6c", 0, 0, 0.0996], ["Zn", "9d", 0.5, 0, 0.5], ["Zn", "18f", 0.2956, 0, 0], ["Zn", "18h", 0.1635, 0.8365, 0.4873]], "relaxed_in": "r²SCAN", "starting_structure": "a calculated one from the Alexandria database"}, "ground_state": {"method": "r²SCAN", "program": "our DFT code", "energy_above_hull_meV_per_atom": 14, "magnetic_order": "none"}, "notes_on_the_results": {"notes": ["The remaining notes are on the crystal's structure and ground state.", "An estimate puts this formula's other structure higher. It rests on a stored DFT result in VASP's r²SCAN, shifted by a fit to the scale of our DFT code's r²SCAN. Only the shift depends on a structure that a learned potential relaxed."]}, "run_times": {"this_property": ["Our DFT code, r²SCAN single point with Bader charges (19 atoms, 400 k-points): 20 s on 16 vCPUs (AMD EPYC)."]}}